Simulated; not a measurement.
{"material": "amorphous Al₀.₆Mg₀.₄O₁.₃ on GaN", "family": "amorphous insulators on GaN and silicon carbide", "design": {"channel": "GaN", "host": "Al", "guest": "Mg", "share": 0.4, "nitrogen": 0}, "what": "band alignment of amorphous Al₀.₆Mg₀.₄O₁.₃ on GaN(0001)", "method": "The line-up is the mean of 10 stacks in r²SCAN, and the insulator's edges are the median of 6 vibrating cells in dielectric-dependent PBE0. All were quenched with the learned potential PET-MAD. The channel's edges are HSE06's, with spin–orbit coupling. The code is our DFT code, but for the channel's lattice and spin–orbit shift and the permittivity, which are VASP's. The interfaces are abrupt, with no interlayer. A stack has a gap if r²SCAN gives it over 0.3 eV at its one k-point. The others are averaged in, and the barriers are unsound if they are the majority. The optical permittivity is from r²SCAN in VASP.", "check_against_measurements": {"summary": "Barriers for holes were compared with 18 photoemission values from three groups, mostly of simple oxides on GaN. A change of insulator within one group's values was 0.63 eV off, against 1.03 eV for predicting no change, but among the metal oxides alone it was hardly better than predicting no change. Barriers for electrons failed the same check (1.6 eV off, no better than no change), and oxynitrides, the interface's own dipole and the other properties are unchecked.", "properties": {"barrier for holes": {"bar": "missed, with an error in a change of 0.63 eV, where 0.5 was allowed and predicting no change gives 1.03", "least_change_taken_as_resolved": "0.65 eV"}}, "failed": {"barrier for electrons": "an error in a change of 1.63 eV, against a bar of 0.50 and 1.60 for predicting no change"}}, "known_limit": "Against 12 measured cases on GaN and SiC, ten of this method's conduction edges were within about 0.8 eV, as often high as low. MgO's was about 3 eV too low, and that of an oxide of Al and Ti 1.5 eV too high. So a change in the barrier for electrons between insulators was no better than predicting none.", "caveats": ["By our own rule, a cell is partly crystallised if its cations' strongest Bragg peak is over half a perfect crystal's. Glassy ones have 0.15 to 0.4 of it, and some lie between.", "The hybrid's gaps of these glasses can miss those of real films by about 2 eV either way. Silica's is 9.9 eV against a measured 8.9 (Afanas'ev and Stesmans, 2000), and MgO's barriers on GaN are 2.3 eV for holes and 0.1 for electrons, against a measured 1.2 and 2.8 (Supardan and colleagues, 2019)."], "against_photoemission": "This very pair wasn't compared. In the check's Al₂O₃ on GaN, the insulator's conduction edge over the channel's valence edge is 0.13 eV above the median of 3 series of measurements (whose values span 0.8 eV), and the barrier for holes is within 0.1 eV of the median of 2 series of measurements (whose values span 0.8 eV). In the check's Al₀.₆₄Ti₀.₃₆O₁.₆₈ on GaN, the insulator's conduction edge over the channel's valence edge is 1.55 eV above one group's measured value, and the barrier for holes is 0.66 eV above one group's measured value. This design may miss by another amount.", "percent_of_stacks_with_a_gap": 100.0, "channel_gap_ev": 3.154, "values": {"electron_barrier_ev": 1.781, "hole_barrier_ev": 1.918, "insulator_gap_ev": 6.854, "density_g_cm3": 2.862, "optical_permittivity": 2.675}, "standard_errors_of_sampling": {"electron_barrier_ev": 0.118, "hole_barrier_ev": 0.09, "insulator_gap_ev": 0.092, "density_g_cm3": 0.029, "optical_permittivity": 0.014}, "partly_crystallised_but_counted_with_the_rest": {"stacks": "0 of 10", "cells_of_the_glass": "0 of 6"}, "definitions": "The barrier for holes is the channel's valence edge less the insulator's, and that for electrons is the insulator's conduction edge less the channel's. By our own rule, the glass's valence edge passes over one filled level for every 20 anions, which in oxides usually puts it 0.2 to 0.7 eV under the highest, and with nitrogen can put it further. Its conduction edge passes over up to as many empty levels that are spread over fewer than ten atoms.", "run_times": ["r²SCAN and HSE06 on the channel's crystal in our DFT code (4 atoms): 11 s on 16 vCPUs (Intel Xeon).", "melt, quench and vibrations of the glass with PET-MAD, 6 runs (131 atoms): 1,795 to 3,274 s each on 4 vCPUs (AMD EPYC, Intel Xeon).", "r²SCAN relaxation of the glass in our DFT code, 6 runs (131 atoms): 74 to 202 s each on 16 vCPUs (AMD EPYC, Intel Xeon).", "levels of the glass in our DFT code, once with HSE06 and twice with dielectric-dependent PBE0, 6 runs (131 atoms): 227 to 406 s each on 16 vCPUs (AMD EPYC).", "melt and quench of the insulator on the channel with PET-MAD, 10 runs (308 atoms): 915 to 2,084 s each on 16 vCPUs (AMD EPYC, Intel Xeon).", "r²SCAN relaxation of the stack in our DFT code, 10 runs (398 atoms): 268 to 1,074 s each on 16 vCPUs (AMD EPYC, Intel Xeon)."]}